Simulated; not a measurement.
{"formula": "Y2OBr3", "space_group": "C2/m", "property": "effective masses", "method": {"name": "r²SCAN+rVV10 without spin–orbit coupling or phonons, as the bare bands' conductivity masses, averaged over each edge's carriers at 300 K", "program": "The DFT code and BoltzTraP2 26.3.1", "known_error": "We have no test on bands as narrow as its holes', whose masses depend strongly on the functional, and whose real carriers often hop as small polarons, while in our tests the electrons' masses of 12 semiconductors were 8% off HSE06's."}, "notes": ["A carrier's mass is the harmonic mean over directions.", "The distance to the next band is the least at one k-point, among the states within 0.1 eV of the edge.", "Values are capped at 50 mₑ. A heavier mass is only rough, and the interpolation's noise can make it far too light.", "Coordinates of k are in the reciprocal axes of the conventional cell.", "The remaining notes are on the crystal's structure and ground state.", "The gap of a halide in r²SCAN+rVV10 is typically 25 to 35% too narrow, by our tests."], "values": {"electron_mass_mₑ": 1.4, "electron_masses_by_direction_mₑ": {"along a": 0.93, "along b": 1.1, "normal to the ab plane": 11}, "electron_mass_within_layers_mₑ": 1.8, "electron_density_of_states_mass_mₑ": 2.6, "effective_density_of_conduction_states_at_300_K_per_cm3": 1e+20, "conduction_bottom_at": "Γ", "distance_to_the_next_conduction_band_eV": 0.54, "hole_mass_mₑ": 13, "hole_masses_by_direction_mₑ": {"along b": 4.8, "along a": 45, "normal to the ab plane": "over 50"}, "hole_mass_within_layers_mₑ": 9.3, "hole_density_of_states_mass_mₑ": 12, "effective_density_of_valence_states_at_300_K_per_cm3": 1.1e+21, "valence_top_at": "near k = (0, 0.49, 0)", "distance_to_the_next_valence_band_eV": "over 3"}, "structure": {"cell": {"a": 16.691, "b": 3.913, "c": 10.774, "beta": 121.07}, "sites": [["Y", "4i", 0.0772, 0, 0.455], ["Y", "4i", 0.3694, 0, 0.2197], ["O", "4i", 0.0809, 0, 0.6683], ["Br", "4i", 0.1635, 0, 0.0137], ["Br", "4i", 0.2749, 0, 0.3838], ["Br", "4i", 0.4536, 0, 0.7677]], "relaxed_in": "r²SCAN+rVV10", "starting_structure": "a calculated one from the Alexandria database"}, "ground_state": {"method": "r²SCAN+rVV10", "program": "dft", "energy_above_hull_meV_per_atom": 11, "magnetic_order": "none"}, "notes_on_the_results": {"notes": ["Holes, whose edge lies at a point near k = (0, 0.49, 0): 4.84 mₑ along b, 45.1 along a and 150 normal to the ab plane, with a harmonic mean of 12.8. Within the layers the mass runs from 4.84 mₑ along b to 130 at 17° from the normal to the ab plane, with a harmonic mean of 9.33, or 8.83 with the heavier counted as 50. Their density-of-states mass, with all bands and valleys, is 12.3 mₑ. At the edge's own wavevector, the next band lies 3.52 eV lower. Among the states within 0.1 eV of the edge, that vertical distance falls to about 3.17 eV."]}, "run_times": {"this_property": ["r²SCAN+rVV10 single point with band energies, 5 runs (12 atoms, 36 k-points): from 8 s (bands at 255 k-points) to 17 s (bands at 320 k-points) on 16 vCPUs (AMD EPYC), summing to 60 s.", "r²SCAN+rVV10 single point with band energies (12 atoms, 36 k-points, bands at 2 k-points): 9 s on 4 vCPUs (AMD EPYC).", "BoltzTraP2, band interpolation and Boltzmann transport (12 atoms, 3 bands, 559 irreducible k-points): 5 s on 4 vCPUs (Intel Xeon).", "Together these used 17 vCPU-minutes."]}}